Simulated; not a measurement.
{"formula": "Mg5Cu4Ag", "space_group": "P4/mmm", "property": "orbital make-up of the electronic states", "method": {"name": "r²SCAN, with Löwdin's projections of the states", "program": "our DFT code", "known_error": "In our tests on 61 crystals, our DFT code and VASP agreed within 0.05 eV on a centre and 1 point on a share nine times in ten, but another choice of orbitals often changes a share by 10 to 60% of itself, and typically moves a centre by 0.1 eV, or by 0.3 for an early metal's d and 0.7 for a metal's p."}, "notes": ["Our DFT code projects the states on free atoms' orbitals, made orthogonal by Löwdin's method, and our own script averages over energy, so counts and shares are approximate.", "A shell's centre is the mean energy of the middle 80% of its filled states, over all its element's atoms, and its marks are the means around their 10% and 90% points. Its count includes its share of the bonds, so a formally empty shell has one too.", "Energies are from the Fermi level, and states are counted down to −12 eV. A shell may have gaps between its marks, so its centre is a mean and needn't be a level. Weight in a distant band can pull a mark far out, and the centre too.", "Densities of states are of both spins, and are converged to about 5%, except beside narrow peaks and in dips. Those at the Fermi level are averaged over about 0.1 eV, so beside a steep edge they take in its tail."], "caution": "Some of these results are doubtful; see the notes after them.", "values": {"filled_shells": {"Cu 3d": {"electrons_per_atom": 9.9, "centre_eV": -3.17, "lower_mark_eV": -3.8, "upper_mark_eV": -2.6}, "Ag 4d": {"electrons_per_atom": 9.9, "centre_eV": -5.45, "lower_mark_eV": -6.1, "upper_mark_eV": -4.6}}, "states_at_the_fermi_level_per_eV_per_atom": 0.27, "mean_states_per_eV_per_atom_in_ranges_from_the_fermi_level": {"−1.5 to 0 eV": 0.32, "−0.3 to 0 eV": 0.29, "0 to 0.3 eV": 0.27, "0 to 1.5 eV": 0.26}, "shares_at_the_fermi_level_percent": {"Cu 3d": 8, "Ag 4d": 1, "the rest": 91}, "states_at_the_fermi_level_per_eV_per_atom_of_its_element": {"Cu 3d": 0.053, "Ag 4d": 0.025}}, "structure": {"cell": {"a": 3.133, "c": 16.044}, "sites": [["Mg", "1a", 0, 0, 0], ["Mg", "2g", 0, 0, 0.1934], ["Mg", "2g", 0, 0, 0.3875], ["Cu", "2h", 0.5, 0.5, 0.097], ["Cu", "2h", 0.5, 0.5, 0.2892], ["Ag", "1d", 0.5, 0.5, 0.5]], "relaxed_in": "r²SCAN", "starting_structure": "a calculated one from the Alexandria database"}, "ground_state": {"method": "r²SCAN", "program": "our DFT code", "energy_above_hull_meV_per_atom": 43, "magnetic_order": "none"}, "notes_on_the_results": {"notes": ["Within 1.5 eV of the Fermi level the density of states, per eV and atom and averaged over about 0.1 eV, is highest (0.35) at −1.10 eV. Within 1.5 eV of the Fermi level it is lowest (0.24) at the upper end of that range.", "The rest of the states lies in shells that aren't named, such as most elements' outer s, or in no orbital, as between the atoms. At the Fermi level it is so large that the named shells are a poor description. Most metals' empty p shells aren't projected on, so their neighbours' counts and shares take in part of that weight."]}, "run_times": {"this_property": ["Our DFT code, r²SCAN single point with density of states (10 atoms, 363 k-points, 1,764-point k-mesh for the density of states): 19 s on 16 vCPUs (AMD EPYC)."]}}